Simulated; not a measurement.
{"formula": "PbSe2", "space_group": "Pa-3", "property": "Bader charges", "method": {"name": "r²SCAN+rVV10, with Bader's analysis of the density", "program": "our DFT code", "known_error": "In our tests on over 100 crystals, our DFT code's and VASP's mean charges of an element differed by 0.01 e in the median, and by about 0.3 e at most, in perchlorates, where our DFT code's match a calculation with all the electrons."}, "notes": ["A Bader charge is not an oxidation state: in a salt it's usually smaller, and in an alloy it also counts how the atoms share the space.", "Our own script averages the atoms' charges, and gives any maximum of the density on a bond between two like atoms of a non-metal or metalloid to those atoms.", "The values leave out spin–orbit coupling.", "The remaining notes are on the crystal's structure and ground state.", "The ground state's two gaps alone don't show whether spin–orbit coupling has inverted the bands.", "Without spin–orbit coupling, the gap in r²SCAN+rVV10 of a compound of Pb, Bi or Po can be far wider than the real one, as it is in PbTe and Bi₂Te₃.", "With spin–orbit coupling a gap in r²SCAN+rVV10 is usually too narrow, unless the bands are inverted, so it needn't be nearer the real one than the gap without."], "caution": "The crystal's structure or ground state is in some doubt; see the notes after the results.", "values": {"mean_charges_e": {"Pb": 0.94, "Se": -0.47}, "mean_basin_volumes_Å3": {"Pb": 26.8, "Se": 32.8}}, "structure": {"cell": {"a": 7.179}, "sites": [["Pb", "4a", 0, 0, 0], ["Se", "8c", 0.4048, 0.4048, 0.4048]], "relaxed_in": "r²SCAN+rVV10", "starting_structure": "a calculated one from the Open Quantum Materials Database"}, "ground_state": {"method": "r²SCAN+rVV10", "program": "our DFT code", "energy_above_hull_meV_per_atom": 67, "magnetic_order": "none"}, "notes_on_the_results": {"notes": ["The remaining notes are on the crystal's structure and ground state.", "Another structure of this formula, one from the Materials Project in space group I4/mcm, lies 37 meV per atom below the crystal."]}, "run_times": {"this_property": ["Our DFT code, r²SCAN+rVV10 single point with Bader charges (12 atoms, 108 k-points): 16 s on 4 vCPUs (AMD EPYC)."]}}